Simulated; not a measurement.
{"formula": "BeB2C2", "space_group": "Pmmn", "property": "relaxed structure and formation energy", "method": {"name": "r²SCAN", "program": "dft", "known_error": "On alloys and other crystals with few anions or none in our tests, it missed measured formation enthalpies by 0.05 eV per atom and volumes by 1.5% on average. Its competing phases and elements may have used any of our builds. Put on one zero, their energies agreed within 0.13 meV per atom in nine of ten, but about one magnetic run in fifty ended in another state."}, "notes": ["A learned potential took the relaxation's first steps, and DFT finished it. No distortion of lower symmetry was looked for, except any that an order of spins or orbitals brings, so the crystal may be unstable against one.", "The hull is built from a list of measured and predicted phases of these elements, in the same method. Most of those were relaxed by a learned potential and then loosely by DFT, which in a few left the potential's cell as it was.", "A label such as B1 counts that element's sites, in the structure's order."], "caution": "Some of these results are doubtful; see the notes after them.", "structure": {"origin_choice": 2, "cell": {"a": 5.414, "b": 6.134, "c": 4.684}, "sites": [["Be", "4e", 0.25, 0.0465, 0.182], ["B", "2a", 0.25, 0.25, 0.5204], ["B", "2b", 0.25, 0.75, 0.5021], ["B", "4f", 0.5017, 0.25, 0.007], ["C", "2a", 0.25, 0.25, 0.8547], ["C", "2b", 0.25, 0.75, 0.1671], ["C", "4f", 0.0071, 0.25, 0.3384]], "relaxed_in": "r²SCAN", "before_relaxation": {"source": "a calculated one from the Materials Project", "space_group": "Pmmn", "origin_choice": 2, "cell": {"a": 5.434, "b": 6.133, "c": 4.701}, "sites": [["Be", "4e", 0.25, 0.0467, 0.1836], ["B", "2a", 0.25, 0.25, 0.5214], ["B", "2b", 0.25, 0.75, 0.5007], ["B", "4f", 0.5017, 0.25, 0.0082], ["C", "2a", 0.25, 0.25, 0.8553], ["C", "2b", 0.25, 0.75, 0.166], ["C", "4f", 0.0068, 0.25, 0.3398]]}}, "values": {"formation_energy_eV_per_atom": -0.148, "energy_above_hull_meV_per_atom": 12, "cohesive_energy_eV_per_atom": 6.43, "band_gap_eV": 0.42, "gap_is_direct": false, "least_direct_gap_eV": 0.97, "density_g_per_cm3": 2.33, "volume_Å3_per_atom": 7.78, "magnetic_order": "none", "dimensions_of_bonding": 3, "is_polar": false, "nearest_neighbours_Å": {"B–C": 1.54, "Be–C": 1.82}, "neighbours": {"Be": "4 C (1 at 1.82, 2 at 1.96 and 1 at 1.98 Å) and 3 B at 2.02 Å [1 more B at 2.36 Å]", "B1": "3 C at 1.57 Å and 2 Be at 2.02 Å", "B2 and B3": "3 C at 1.54 to 1.58 Å", "C1, C2 and C3": "3 B at 1.54 to 1.58 Å and 2 Be at 1.82 to 1.98 Å"}, "shortest_distances_of_other_pairs_Å": {"Be–Be": 2.5}, "lowest_mixture_of_other_formulas": [{"formula": "BeB6C", "space_group": "C2/m", "share_of_atoms": 0.533, "formation_energy_eV_per_atom": -0.191, "structure_is_from": "our own calculations"}, {"formula": "C", "share_of_atoms": 0.267}, {"formula": "Be2C", "space_group": "Fm-3m", "share_of_atoms": 0.2, "formation_energy_eV_per_atom": -0.289, "structure_is_from": "the Materials Project"}], "energy_above_that_mixture_meV_per_atom": 12}, "notes_on_the_results": {"notes": ["With a gap as narrow as this crystal's, r²SCAN can put the wrong valley lowest, as it does in Ge.", "Through its 4 C, Be shares a face with 1 Be, edges with 3 B, and corners with 1 Be (Be–C–Be 176°) and 6 B. Through their 3 C, B1 and B3 each share edges with 2 Be, and corners with 2 Be and 6 B (B–C–B 116 to 125°). Through its 3 C, B2 shares corners with 6 Be and 6 B (B–C–B 116 to 121°).", "The formation energy is relative to hcp Be, α-rhombohedral B and graphite.", "Learned potentials relaxed some other structures of this formula and put them higher, and DFT didn't calculate them. The nearest is in space group Pnnm, and is estimated to lie about 125 meV per atom higher.", "The relaxed crystal is itself among the listed phases, one from the Materials Project, and the Materials Project or the COD lists a sample in its space group.", "No moments survive from a start with parallel spins.", "The band gap is indirect, from a point near k = (0, 0.33, 0) to a point near k = (0.29, 0, 0). The least direct gap lies at a point near k = (0.23, 0, 0.01). Here k is in the reciprocal axes of the conventional cell.", "In r²SCAN, a gap as narrow as this crystal's is often half the real one, or less."]}, "run_times": {"relaxation_and_ground_state": ["r²SCAN single point, 2 runs (20 atoms): 9 s (72 k-points, spin-polarised) and 9 s (240 k-points) on 4 vCPUs (AMD EPYC).", "r²SCAN relaxation (20 atoms, 120 k-points, 7 steps): 8 s on 16 vCPUs (AMD EPYC).", "r²SCAN single point with band energies (20 atoms, 160 k-points, bands at 150 k-points): 8 s on 16 vCPUs (AMD EPYC).", "r²SCAN single point with band energies, 3 runs (20 atoms, 160 k-points): from 10 s (bands at 7 k-points) to 13 s (bands at 21 k-points) on 4 vCPUs (AMD EPYC), summing to 35 s.", "Together these used 7.8 vCPU-minutes."]}}